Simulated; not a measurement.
{"formula": "Sr6Zn5", "space_group": "Immm", "property": "Bader charges", "method": {"name": "r²SCAN, with Bader's analysis of the density", "program": "our DFT code", "known_error": "In our tests on over 100 crystals, our DFT code's and VASP's mean charges of an element differed by 0.01 e in the median, and by about 0.3 e at most, in perchlorates, where our DFT code's match a calculation with all the electrons."}, "notes": ["Sites are numbered by element in the order of the structure's list, and are given only where an element's atoms differ by 0.05 e or more.", "A Bader charge is not an oxidation state: in a salt it's usually smaller, and in an alloy it also counts how the atoms share the space.", "Our own script averages the atoms' charges, and gives any maximum of the density on a bond between two like atoms of a non-metal or metalloid to those atoms."], "caution": "Some of these results are doubtful; see the notes after them.", "structure": {"cell": {"a": 5.511, "b": 7.752, "c": 16.498}, "sites": [["Sr", "4g", 0, 0.2461, 0], ["Sr", "8l", 0, 0.2516, 0.3326], ["Zn", "2b", 0, 0.5, 0.5], ["Zn", "4i", 0, 0, 0.1675], ["Zn", "4j", 0.5, 0, 0.3296]], "relaxed_in": "r²SCAN", "starting_structure": "a calculated one from the Alexandria database"}, "values": {"mean_charges_e": null}, "ground_state": {"method": "r²SCAN", "program": "our DFT code", "energy_above_hull_meV_per_atom": 52, "magnetic_order": "antiferromagnetic"}, "notes_on_the_results": {"notes": ["A run for this analysis departs from the ground state's: a moment differs by 0.18 μB. So one of the two isn't converged, or they are in different states. For that reason its figures, which follow, don't count as the crystal's values.", "Bader charges, in e, as each element's mean: Sr +1.19 and Zn −1.42.", "Where an element's atoms differ, their charges by site are: Zn1 −1.56, Zn2 −1.28 and Zn3 −1.50.", "The atoms' regions have mean volumes, in Å³, of: Sr 24.4 and Zn 41.2.", "The remaining notes are on the crystal's structure and ground state.", "Only some starts reach its moments, and DFT often gives such a metal moments that the real one lacks, so this one's may not be real."]}, "run_times": {"this_property": ["Our DFT code, r²SCAN single point with Bader charges, 2 runs (22 atoms, 160 k-points, spin-polarised): 4.8 to 4.9 min each on 16 vCPUs (AMD EPYC)."]}}